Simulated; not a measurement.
{"formula": "Na3CdIn3Cl8", "space_group": "R-3m", "property": "effective masses", "method": {"name": "r²SCAN+rVV10 without spin–orbit coupling or phonons, as the bare bands' conductivity masses, averaged over each edge's carriers at 300 K", "program": "The DFT code and BoltzTraP2 26.3.1", "known_error": "In our tests against HSE06 with spin–orbit coupling, r²SCAN's mean masses were 8% off for the electrons of 12 semiconductors and 13% off for the holes of nine, which were mostly too light."}, "notes": ["A carrier's mass is the harmonic mean over directions.", "The distance to the next band is the least at one k-point, among the states within 0.1 eV of the edge.", "Spin–orbit coupling on its heavy atoms can change the masses markedly.", "Coordinates of k are in the reciprocal axes of the conventional cell.", "The remaining notes are on the crystal's structure and ground state.", "The gap of a halide in r²SCAN+rVV10 is typically 25 to 35% too narrow, by our tests."], "structure": {"cell": {"a": 7.965, "c": 22.285}, "sites": [["Na", "9d", 0.5, 0, 0.5], ["Cd", "3b", 0, 0, 0.5], ["In", "9e", 0.5, 0, 0], ["Cl", "6c", 0, 0, 0.236], ["Cl", "18h", 0.1586, 0.8414, 0.5671]], "relaxed_in": "r²SCAN+rVV10", "starting_structure": "a calculated one from the Alexandria database"}, "values": {"electron_mass_mₑ": 0.62, "electron_masses_by_direction_mₑ": {"in the ab plane": 0.57, "along c": 0.74}, "electron_density_of_states_mass_mₑ": 0.61, "effective_density_of_conduction_states_at_300_K_per_cm3": 1.2e+19, "conduction_bottom_at": "Γ", "distance_to_the_next_conduction_band_eV": 0.63, "hole_mass_mₑ": 1.5, "hole_masses_by_direction_mₑ": {"in the ab plane": 5.0, "along c": 0.64}, "hole_density_of_states_mass_mₑ": 3.6, "effective_density_of_valence_states_at_300_K_per_cm3": 1.7e+20, "valence_top_at": "zone-boundary point k = (0, 0, 1.5)", "distance_to_the_next_valence_band_eV": 0.0}, "ground_state": {"method": "r²SCAN+rVV10", "program": "dft", "energy_above_hull_meV_per_atom": 50, "magnetic_order": "none"}, "run_times": {"this_property": ["r²SCAN+rVV10 single point with band energies, 5 runs (15 atoms, 25 k-points): from 8 s (bands at 24 k-points) to 31 s (bands at 320 k-points) on 16 vCPUs (Intel Xeon), summing to 1.8 min.", "BoltzTraP2, band interpolation and Boltzmann transport (15 atoms, 4 bands, 353 irreducible k-points): 5 s on 4 vCPUs (AMD EPYC).", "Together these used 29 vCPU-minutes."]}}